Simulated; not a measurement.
{"formula": "ZnRhF5", "space_group": "C2/c", "property": "point defect", "of": {"defect": "O on F's site", "site": ["F", "4e", 0, 0.1179, 0.25]}, "method": {"name": "r²SCAN supercell at one k-point, searched from several starting structures in PBEsol, corrected for its size, and set against HSE06's band edges", "program": "VASP 6.6.1, with our DFT code for the band edges and the permittivity, and pydefect 0.10.1 for the correction", "known_error": "Twenty-four acceptors' levels were 0.26 eV from measured ones on average, and mostly too deep; formation energies were 0.5 eV off for Schottky and Frenkel pairs, nearly all in halides, and a like calculation of neutral oxygen vacancies was 0.8 eV off."}, "notes": ["Charges from +1 to −1 were calculated, in a supercell of 70 atoms whose images lie 9.7 Å apart. There, at one mean-value k-point, away from Γ, VASP relaxed twelve defect structures with PBEsol, and then, with r²SCAN, the best at each charge that the defect held. A relaxation stops, often at its first step in the second functional, once it is predicted to gain under 4 meV more in the first or 8 meV in the second, and that gain is counted. One that runs out of steps may have up to 50 meV left. The size correction (after Kumagai and Oba) uses a static permittivity of 5.1 to 12.5 by axis. Of three sites it is on the one that is lowest at a charge of −1, by 0.93 and 1.61 eV in PBEsol. Its other charges were started only there, and on another site its levels may differ.", "Only the nearest neighbours are listed, so longer bonds may be left out. In such a compound of Rh, HSE06's gap may be too wide as well as too narrow, and the levels' depths err with it. The edges' error also passes into the formation energies of charged states, and of those with a shallow or localised carrier.", "The remaining notes are on the crystal's structure and ground state.", "In our tests on compounds of Rh, Ir, Pd, Pt or Au with oxygen or a halogen, the gap in r²SCAN was typically 30 to 50% narrower than HSE06's, which may itself be too wide."], "caution": "Some of these results are doubtful; see the notes after them.", "values": {"host_band_gap_eV": 3.23, "stable_charges": [0, -1], "further_charges_may_be_stable": true, "transition_levels": [{"charges": "0/-1", "above_valence_band_eV": 2.4, "below_conduction_band_eV": 0.83}], "formation_energy_with_fermi_level_at_valence_band_top_eV": {"0": -0.08, "-1": 2.32}, "formation_energy_with_fermi_level_in_mid_gap_eV": -0.08, "growth_for_these_energies": {"favours_the_defect": "most", "chemical_potentials_from_elements_at_0_K_eV": {"O": -1.1, "F": -2.16}, "in_equilibrium_with": ["the phases into which the crystal would decompose, in its place", "O₂ gas at 1000 K and 1 bar", "solid RhF₃ from the Materials Project", "solid Rh₂O₂F₃ (structure by analogy)"]}, "unpaired_electrons": {"0": 1, "-1": 0}, "capture_of_a_carrier": {"charge_before": -1, "captures": "hole", "zero_phonon_line_eV": 2.39, "relaxation_energy_eV": 0.73, "mean_phonon_energy_meV": 47, "huang_rhys_factor": 15.6, "classical_barrier_to_nonradiative_capture_eV": 0.94, "emission_peak_if_radiative_eV": 1.66, "emission_width_at_300_K_eV": 0.52}}, "structure": {"cell": {"a": 8.333, "b": 6.293, "c": 7.351, "beta": 114.21}, "sites": [["Zn", "4e", 0, 0.4811, 0.25], ["Rh", "4a", 0, 0, 0], ["F", "4e", 0, 0.1179, 0.25], ["F", "8f", -0.035, 0.3059, 0.5337], ["F", "8f", 0.2482, 0.5662, 0.8546]], "relaxed_in": "r²SCAN", "starting_structure": "a calculated one from the Alexandria database"}, "ground_state": {"method": "r²SCAN", "program": "our DFT code", "energy_above_hull_meV_per_atom": 71, "magnetic_order": "none"}, "notes_on_the_results": {"notes": ["Aligned by the mean electrostatic potential, HSE06's valence-band top lies 1.28 eV below r²SCAN's, and its conduction-band bottom 0.65 eV above r²SCAN's, whose gap is 1.29 eV with the supercell's settings. Unless it is said below, a deep level stays put while those edges move, so its depth changes by that edge's shift.", "It isn't clear whether one of its orbitals shifts with a band edge from r²SCAN to HSE06, which leaves its donor level (between 2.27 and 3.23 eV below the conduction-band bottom) unsettled.", "At a charge of −1, it has 2 Rh at 1.93 Å and 1 Zn at 2.01 Å, where F had 2 Rh at 1.98 Å and 1 Zn at 2.29 Å, and lies 0.3 Å off the site. At a charge of 0, with one unpaired electron and 92% of the atoms' spin on one O and two Rh, it has 2 Rh at 1.87 Å and 1 Zn at 2.12 Å, where F had 2 Rh at 1.98 Å and 1 Zn at 2.29 Å. At a charge of +1, it has 2 Rh at 1.85 Å and 1 Zn at 2.19 Å, where F had 2 Rh at 1.98 Å and 1 Zn at 2.29 Å.", "These energies put the crystal 71 meV per atom above its competing phases of other formulas, so it is taken as level with them, which narrows the chemical potentials' range or fixes them.", "At a charge of −1 the defect can capture a hole from the valence-band top, which frees 2.39 eV. The atoms then move, by 3.3 amu^½ Å in mass-weighted distance, and give 0.73 eV to phonons, so the emission peaks at 1.66 eV. Of that relaxation, 0.35 eV is the correction for the cell's size, mostly for the ions' polarisation beyond it. The motion and its forces are only those within the cell. By the forces that set off that motion, the phonons' mean energy is 47 meV, and so the Huang–Rhys factor is 16. That makes the band 0.44 eV wide at half its height in the cold, and 0.52 eV at 300 K. The two states' parabolas cross 0.94 eV up, which is the classical barrier to capture without light. Any error in HSE06's gap passes into these energies. Stiff modes rule the phonons' mean energy, so the Huang–Rhys factor is a lower bound. The hole is taken from its band's edge, though by this method it first traps itself in this crystal, by 0.76 eV, which would lower the zero-phonon line by as much. In our tests in GaN, this method's emission peaks were 0.15 to 0.9 eV too low.", "This method has missed carriers that trap themselves on low-spin Co in its oxides, so it may miss one on Rh here, and a level near a band edge may in truth be deeper. Not every starting structure settled in the search for a distortion that traps a hole at a charge of −1, so a lower state at a charge of 0 may have been missed.", "The energy at a charge of +1 turns on whether one of its orbitals shifts with a band edge from r²SCAN to HSE06, so neither that nor its levels are settled. Whether a charge more positive than 0 is stable isn't known, since that turns on an energy that this method can't give.", "These numbers aren't settled, and are only for information. With the Fermi level at the valence-band top, the formation energy came out at −1.04 eV at a charge of +1. Counted from the valence-band top, the runs put the level (+1/0) at 0.96 eV.", "F₂ and O₂ are taken as no richer than at 1000 K and 1 bar, and all else is at 0 K. With the Fermi level less than 0.91 eV below the conduction-band bottom its energy is below zero, so it would form until it had pushed the Fermi level back. No growth is in equilibrium with so unstable a crystal. Its own atoms' chemical potentials are on average 0.07 eV higher than those that are used, and one element's may be many times that, which would shift the formation energies, but not the levels. When neutral it costs about nothing, so it mixes freely with the host.", "The remaining notes are on the crystal's structure and ground state.", "The crystal's relaxation moved far from the starting structure."]}, "run_times": {"this_property": ["Our DFT code, r²SCAN single point (14 atoms, 63 k-points): 5 s on 4 vCPUs (AMD EPYC).", "Our DFT code, HSE06 single point with band energies (14 atoms, 98 k-points, bands at 2 k-points): 72 s on 16 vCPUs (Intel Xeon).", "Our DFT code, r²SCAN single point with band energies (14 atoms, 128 k-points, bands at 4 k-points): 7 s on 4 vCPUs (AMD EPYC).", "Our DFT code, r²SCAN DFPT Γ-point phonons, permittivity and Born charges with their ground state (14 atoms, 147 k-points, further k-points of its own for the field's response): 86 s on 16 vCPUs (Intel Xeon).", "pydefect, finite-size charge corrections, 11 runs: 2 to 4 s each on 4 vCPUs, summing to 32 s.", "Its runs, timed or not, include those on the perfect crystal, and any on an element, but not those behind its hull of competing phases."]}}